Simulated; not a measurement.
{"formula": "MgFe3Ru3P4", "space_group": "P-6m2", "property": "Bader charges", "method": {"name": "r²SCAN, with Bader's analysis of the density", "program": "our DFT code", "known_error": "In our tests on over 100 crystals, our DFT code's and VASP's mean charges of an element differed by 0.01 e in the median, and by about 0.3 e at most, in perchlorates, where our DFT code's match a calculation with all the electrons."}, "notes": ["Sites are numbered by element in the order of the structure's list, and are given only where an element's atoms differ by 0.05 e or more.", "A Bader charge is not an oxidation state: in a salt it's usually smaller, and in an alloy it also counts how the atoms share the space.", "Our own script averages the atoms' charges, and gives any maximum of the density on a bond between two like atoms of a non-metal or metalloid to those atoms.", "Electrons between the atoms, as in an electride, count as an atom's unless the density has a maximum there.", "The remaining notes are on the crystal's structure and ground state.", "r²SCAN puts the magnetic metals Cr, Fe and Co too low in energy beside many of their compounds, so one that has been made can seem unstable, most of all where that element is among its competing phases.", "r²SCAN can give a metal moments that are too large, or that the real one lacks, and can choose the wrong order."], "values": {"mean_charges_e": {"Mg": 1.66, "Fe": 0.6, "Ru": -0.28, "P": -0.65}, "charges_of_unlike_sites_e": {"P1": -0.38, "P2": -0.75}, "mean_basin_volumes_Å3": {"Mg": 5.4, "Fe": 9.9, "Ru": 16.1, "P": 15.0}}, "structure": {"cell": {"a": 7.034, "c": 3.345}, "sites": [["Mg", "1a", 0, 0, 0], ["Fe", "3j", 0.547, 0.453, 0], ["Ru", "3k", 0.1972, 0.8028, 0.5], ["P", "1c", "1/3", "2/3", 0], ["P", "3k", 0.8192, 0.1808, 0.5]], "relaxed_in": "r²SCAN", "starting_structure": "a calculated one from the Open Quantum Materials Database"}, "ground_state": {"method": "r²SCAN", "program": "our DFT code", "energy_above_hull_meV_per_atom": 17, "magnetic_order": "antiferromagnetic"}, "run_times": {"this_property": ["Our DFT code, r²SCAN single point with Bader charges (22 atoms, 384 k-points, spin-polarised): 2.4 min on 16 vCPUs (AMD EPYC)."]}}